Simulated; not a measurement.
{"formula": "Cs2Pr2PaS6", "space_group": "C2/m", "property": "refractive index and optical absorption", "method": {"name": "r²SCAN+rVV10 by independent particles, moved to HSE06's gap, without excitons, local fields, phonons or spin–orbit coupling", "program": "our DFT code", "known_error": "We have no test on magnets or with 4f electrons held in the core, and in our tests on 54 other crystals with direct gaps over 1.2 eV, it missed the refractive index measured below the gap by 3% on average."}, "notes": ["Spin–orbit coupling, which is left out, splits a partly filled f shell, and may change the gap and this spectrum markedly.", "The onsets share the error of HSE06's gap. We have no test on such magnets, and in our tests on four magnetic dioxides of actinides HSE06 missed the measured gap by 0.3 eV on average.", "Coordinates of k are in the reciprocal axes of the conventional cell.", "The remaining notes are on the crystal's structure and ground state.", "Few compounds of Pa have been made, so a missing competing phase is likelier than usual.", "Pr is calculated as trivalent, with its 4f electrons held in the core, so their moment and levels are left out. Its PAW file is pslibrary's, regenerated with an added f projector that was set by agreement with VASP.", "A partly filled 5f shell has several states in r²SCAN, and a calculation can end in one that is up to 0.1 eV per atom above the lowest, with another gap and another ranking of the magnetic orders.", "r²SCAN puts the filled 5f levels of protactinium too high and the empty ones too low, so the real gap may be much wider than r²SCAN's.", "The ground state's values with spin–orbit coupling are our DFT code's without it, plus the changes that VASP finds in r²SCAN, since our DFT code can't add it with our PAW files that hold 4f electrons in the core.", "r²SCAN+rVV10 can choose the wrong magnetic order, or give one to a crystal that really has none."], "caution": "Some of these results are doubtful; see the notes after them.", "structure": {"cell": {"a": 7.229, "b": 12.465, "c": 8.528, "beta": 106.75}, "sites": [["Cs", "4g", 0, 0.1701, 0], ["Pr", "4h", 0, 0.334, 0.5], ["Pa", "2c", 0, 0, 0.5], ["S", "4i", 0.2554, 0, 0.3169], ["S", "8j", 0.2215, 0.1607, 0.683]], "relaxed_in": "r²SCAN+rVV10", "starting_structure": "a calculated one from the Alexandria database"}, "values": {"refractive_index_at_long_wavelengths": 2.11, "electronic_permittivity": 4.46, "refractive_index_at_589_nm": 2.28, "refractive_index_at_589_nm_by_polarisation": {"at 27° from c": 2.03, "at 10° from a": 2.29, "along b": 2.54}, "birefringence_at_long_wavelengths": 0.173, "birefringence_at_589_nm": 0.509, "abbe_number": null, "onset_of_direct_absorption_at_1_per_μm_eV": 1.89, "onset_above_band_gap_eV": 0.07, "onset_of_direct_absorption_at_10_per_μm_eV": 2.1, "direct_absorption_at_589_nm_per_μm": 11, "efficiency_of_an_ideal_solar_cell_0.5_μm_thick_by_direct_absorption_percent": 21.7}, "ground_state": {"method": "r²SCAN+rVV10", "program": "our DFT code", "energy_above_hull_meV_per_atom": 24, "magnetic_order_without_4f_moments": "ferromagnetic", "kind_of_order_is_decided_in_this_method": false}, "notes_on_the_results": {"notes": ["Every transition is moved up by 1.25 eV, which makes the least direct gap 1.83 eV, as in HSE06. That is also its band gap, to within 0.02 eV.", "The transition across r²SCAN+rVV10's least direct gap, at the zone-boundary point k = (0, 1, 0), is weak: its Kane energy 2|p|²/m is 0.04 eV, as a mean over polarisations. The first transition at that point whose mean Kane energy is 1 eV or more lies 2.61 eV higher.", "Some polarisation reaches 1 per μm at 1.84 eV, and at 2.05 eV all of them do, a spread of 0.20 eV. The first polarisation lies at 7° from a and the last perpendicular to the ab plane, 82° apart.", "Up to 9 eV, the mean ε₂, smoothed by 0.1 eV, has peaks of 1.3 at 2.1 eV, 5.8 at 4.9 eV, 5.0 at 5.4 eV and 7.3 at 8.0 eV.", "Light of 589 nm lies above the direct gap, so the index there is the real part of a complex one, which we haven't tested and which can change fast with the wavelength. The mean index doesn't rise from 656 nm to 486, where it is 2.36 and 2.12, so it has no Abbe number.", "Sunlight (AM1.5G) offers 19.1 mA/cm² above the band gap of 1.82 eV, of which a film 500 nm thick on a mirror, with no reflection at its front, absorbs 15.6. With only the radiative loss of a perfect absorber with that gap, a film's efficiency would be 21.7%. That is as uncertain as the absorption near the edge.", "The shift exceeds the gap that it corrects, so the strength of the absorption near the edge is uncertain. Where that absorption is strong, the index is uncertain too, even at long wavelengths. In a magnet one shift for all transitions is crude, and those within an ion's own shell, which colour many such crystals, are missing. With Pa, spin–orbit coupling could lower the edge by anything from almost nothing to about 1.2 eV, and no value from this spectrum is corrected for that. If p, d or f levels of Pa form a band edge, spin–orbit coupling mixes them, which can brighten a weak or forbidden transition, though not one that parity forbids, and can shrink the spread between polarisations. The 4f electrons of Pr are held in the core, so every transition from or to them is missing, and the real crystal can absorb light below these onsets. r²SCAN+rVV10 misplaces the f levels of Pa, so the transitions from or to them are unreliable.", "The remaining notes are on the crystal's structure and ground state.", "The ground state's moments on protactinium are the spins alone, without the orbital moments that spin–orbit coupling brings. The real moments on protactinium, and their order, may be quite different, or they may vanish.", "The magnetic order is undecided, since the lowest states are too close to rank with confidence.", "The ground state's band edges weren't searched for again with spin–orbit coupling, so its gap with that may be too wide."]}, "run_times": {"this_property": ["Our DFT code, HSE06 single point with band energies, 2 runs (11 atoms, 3×3×3 k-mesh, bands at 6 k-points, spin-polarised): 5.5 to 6.1 min each on 16 vCPUs (Intel Xeon).", "Our DFT code, PBEsol+U single point, 2 runs (11 atoms, 8 k-points, spin-polarised): 13 to 32 s each on 4 vCPUs (Intel Xeon).", "Our DFT code, PBEsol+U search for the lowest filling of the orbitals (11 atoms, 8 k-points, spin-polarised, light settings): 35 s on 4 vCPUs (Intel Xeon).", "Our DFT code, r²SCAN+rVV10 single point with independent-particle optics, 2 runs (11 atoms, 100 k-points, spin-polarised): 52 s (1 k-point for the optics, 41 empty bands) and 8.2 min (86 empty bands, k·p interpolation between the k-points) on 16 vCPUs (Intel Xeon).", "Together these used 5.6 vCPU-hours."]}}